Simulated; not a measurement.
{"formula": "HfBe", "space_group": "Cmcm", "property": "magnetic moments under pressure", "method": {"name": "r²SCAN, from cells of slightly less and more volume with the shape and atoms relaxed, at 0 K", "program": "dft", "known_error": "In our tests of r²SCAN on three strongly magnetic metals, the net moment's fall with pressure was within 12% of the measured one in two of them, but three times too small in YFe₂, and in 29 crystals whose d ln m/d ln V was 1 or more, another meta-GGA found no magnetic order in half, and typically differed by a factor of two in the rest."}, "notes": ["The values leave out spin–orbit coupling.", "The remaining notes are on the crystal's structure and ground state.", "A real form can lie above another if it is made at high pressure or temperature. DFT can also misrank two forms, as r²SCAN puts rutile above anatase, and hcp Co above bcc."], "caution": "The crystal's structure or ground state is in some doubt; see the notes after the results.", "values": {"log_moment_slope_with_log_volume": -6.86, "hydrostatic_bulk_modulus_GPa": 120}, "structure": {"cell": {"a": 3.317, "b": 10.032, "c": 3.729}, "sites": [["Hf", "4c", 0, 0.1503, 0.25], ["Be", "4c", 0, 0.439, 0.25]], "relaxed_in": "r²SCAN", "starting_structure": "a calculated one from the Materials Project"}, "ground_state": {"method": "r²SCAN", "program": "dft", "energy_above_hull_meV_per_atom": 45, "magnetic_order": "ferromagnetic", "kind_of_order_is_decided_in_this_method": false}, "notes_on_the_results": {"notes": ["With 2% less and more volume (steps of 0.02 in ln V), and the shape and atoms relaxed, in the same magnetic order, the pressure changes by +2.50 and −2.30 GPa, which is a bulk modulus of 120 GPa. Each 1% of volume changes a by 0.41%, b by 0.26% and c by 0.33%.", "The integral of the spin density's size, which is 0.16 μB per atom, changes by +10.52% when squeezed and by −16.93% when stretched, so d ln m/d ln V is −6.86. The net moment changes by +0.034 and −0.052 μB per formula unit.", "The remaining notes are on the crystal's structure and ground state.", "Another structure of this formula, one built by analogy in space group Pm-3m, lies 7 meV per atom below the crystal.", "The magnetic order is undecided, since the lowest states are too close to rank with confidence. DFT often gives a metal weak moments that the real one lacks, so this one's may not be real."]}, "run_times": {"this_property": ["r²SCAN relaxation in a fixed cell, 6 runs (4 atoms, 3,600 k-points, spin-polarised): from 21 s (1 step) to 39 s (3 steps) on 16 vCPUs (AMD EPYC), summing to 3.2 min."]}}